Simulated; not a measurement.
{"material": "amorphous La₂Si₂O₇", "defect": "interstitial Cl", "method": "These results are calculated by density functional theory, in the hybrid HSE06 unless a key names another functional. The film is modelled by 6 periodic cells, with no surface, which were chosen from 8 for a low energy, a wide gap and few dangling bonds. First the learned potential PET-MAD-S 1.6 quenched them from the melt at about 70 K/ps, with springs to keep hot anions from pairing. r²SCAN then aged each by keeping whichever of over 100 local disturbances lowered it, and r²SCAN+rVV10 relaxed it to zero stress. Plain r²SCAN then relaxed its atoms once more. Each site is a random hollow of a cell. The film only relaxes about the defect, and isn't melted or annealed with it, so an impurity that was there during growth may be bonded otherwise. The search can move the defect by a bond or more, and to another place at each charge. Our plane-wave PAW DFT code relaxed each charge at fixed volume and spin, first in r²SCAN (500 eV) from distorted starts and from the neighbouring charges' structures, and then in HSE06 (450 eV) from the best of those, at Γ. Spin–orbit coupling and zero-point motion are left out. Charged cells have Kumagai and Oba's correction, and vertical levels that of Gake et al., both in our own code, with the film's dielectric constants from perturbation theory in r²SCAN, at Γ in one to three of its cells.", "known_error": "In our tests, mostly on vacancies, H and main-group guests in oxides and nitrides, a site's thermodynamic level in HSE06 moved by 0.05 eV in VASP at the same structures (root mean square), by 0.2 in a cell four times as large, and by 0.2 with 60% more starts, which moved a mean of six sites by 0.1. Most hardly moved, and a few by 1 eV or more. Those starts moved HSE06's vertical levels by 0.4 eV, and formation energies in both HSE06 and r²SCAN by 0.2, apart from two sites in Si₃N₄. Where we compared them, HSE06's gaps of such cells lay from about 1.5 eV under measured ones (SiO₂ and AlN) to about 1 over (Nb₂O₅), so whether a level near an edge is in a real film's gap isn't settled.", "check_against_measurements": "In HSE06, eleven vertical levels in amorphous oxides were 0.9 eV from measured absorption, photoemission and detrapping energies (root mean square), which misses our bar of 0.6, though an absorption also has the attraction that these leave out. The error in a change was 1.2 eV, against 2.1 for predicting none. HSE06's thermodynamic levels in two silicate glasses failed against redox potentials in melts: under 80% of pairs were in order, and changes were worse than predicting none. A melt compensates each charge and these cells don't, and the errors follow the defect's charge, by about 1 eV for each unit.", "definitions": "A level is the Fermi level at which two relaxed charges are equal in energy, whatever barrier lies between them. A vertical level keeps the atoms of its first charge, and has no attraction between electron and hole. Each method's edges are its own highest filled and lowest empty levels of the same cell with nothing added. They can be tail states, and they and the film's own traps can lie on the miscoordinated atoms that a fast quench leaves. U is the level at which a charge gains an electron less that at which it loses one. It is given only at sites where every carrier is on or beside the defect, so its mean needn't be the difference of the mean levels. A carrier counts as spread if under about half of it lies in a sphere of 15 atoms' volume. So small a cell can't hold a shallow, hydrogen-like state. A state with no unpaired electron is spin-restricted. Each method has its own state of each charge, which is the lowest that it found, except that one with a spread carrier has to be 0.7 eV lower to count, and one with a carrier trapped elsewhere 0.5 eV. Charges that weren't tried can be lower, as the film itself can trap further carriers. A bond is any contact within 0.45 Å of the covalent radii's sum that no third atom bridges at over 80°. Formation energies have the Fermi level at the method's own valence edge, and exchange atoms with Cl₂ molecules. They leave out what the glass itself gained, where undoing the defect shows a gain. An atom's spin or share is that in its Voronoi cell.", "charges_tried": ["+1", "0", "−1"], "site": "1 of 6", "place_angstrom": [3.39, 9.03, 8.99], "the_host_cells_atoms_by_number_of_bonds_in_r2scan": {"La": {"6": 1, "7": 9, "8": 8, "9": 2}, "O": {"2": 4, "3": 41, "4": 25}, "Si": {"4": 20}}, "structure_before_relaxing_made_from_the_r2scan_host": {"lattice_angstrom": [[11.653, -0.298, -0.091], [-0.302, 11.568, 0.179], [-0.093, 0.178, 11.72]], "positions_angstrom": {"La1": [3.05, 7.36, 1.51], "La2": [6.47, 0.7, 4.07], "La3": [3.47, 11.09, 6.94], "La4": [6.36, 5.7, 11.92], "La5": [8.95, 8.42, 9.09], "La6": [4.01, 3.7, 6.88], "La7": [3.03, 3.12, 10.58], "La8": [7.84, 4.84, 3.77], "La9": [9.63, 1.43, 6.59], "La10": [5.71, 7.01, 6.27], "La11": [9.17, 8.69, 0.76], "La12": [8.57, 8.97, 4.64], "La13": [1.83, 1.69, 4.44], "La14": [5.5, 8.92, 10.52], "La15": [0.8, 5.25, 5.15], "La16": [1.0, 9.19, 10.08], "La17": [8.25, 2.03, 0.75], "La18": [0.55, 9.43, 4.1], "La19": [9.4, 4.16, 9.6], "La20": [11.39, 0.55, 10.9], "O21": [3.84, 5.47, 2.42], "O22": [8.76, 4.33, 6.16], "O23": [4.44, 1.96, 8.68], "O24": [2.73, 4.1, 4.5], "O25": [10.22, 10.45, 3.8], "O26": [8.05, 2.73, 8.0], "O27": [0.82, 5.03, 11.79], "O28": [10.61, 6.12, 10.33], "O29": [3.31, 9.56, 11.32], "O30": [4.71, 10.83, 9.09], "O31": [1.0, 10.98, 5.93], "O32": [3.72, 4.87, 9.14], "O33": [5.69, 11.17, 6.44], "O34": [7.97, -0.02, 8.05], "O35": [0.23, 3.85, 2.39], "O36": [10.78, 2.97, 7.98], "O37": [6.52, 0.99, 10.16], "O38": [7.56, 9.22, 2.39], "O39": [1.23, 7.6, 6.42], "O40": [7.45, 6.61, 2.19], "O41": [8.63, 6.14, 8.18], "O42": [8.06, 11.12, 5.7], "O43": [10.46, 9.49, 10.63], "O44": [6.14, 7.95, 4.11], "O45": [10.28, 7.98, 2.83], "O46": [1.17, 2.32, 9.37], "O47": [5.41, 7.98, 1.34], "O48": [3.39, 6.13, 6.46], "O49": [8.51, 0.49, 2.81], "O50": [10.4, 10.99, 7.6], "O51": [1.55, 3.96, 7.16], "O52": [1.65, 11.4, 3.25], "O53": [1.45, 2.31, 0.5], "O54": [10.66, 6.03, 1.2], "O55": [1.34, 11.13, 11.65], "O56": [3.66, 11.09, 1.59], "O57": [4.09, 11.18, 4.22], "O58": [7.81, 4.11, 11.17], "O59": [0.66, 1.55, 6.87], "O60": [7.17, 2.53, 5.49], "O61": [6.12, 1.41, 1.72], "O62": [10.69, 6.03, 6.61], "O63": [3.95, 0.71, 10.83], "O64": [10.16, -0.5, 1.01], "O65": [0.85, 6.93, 3.27], "O66": [4.82, 3.41, 0.33], "O67": [7.3, 9.07, 7.2], "O68": [8.18, 6.73, 5.61], "O69": [11.04, 1.25, 2.76], "O70": [9.22, 3.16, 2.77], "O71": [10.53, 2.89, 11.73], "O72": [5.28, 4.91, 4.62], "O73": [1.35, 10.97, 8.48], "O74": [6.67, 3.88, 2.0], "O75": [4.08, 6.75, 11.0], "O76": [11.21, 8.07, 8.29], "O77": [10.62, 8.46, 5.73], "O78": [5.19, 7.18, 8.74], "O79": [3.65, 8.7, 6.68], "O80": [7.6, 7.63, 10.94], "O81": [2.58, 7.3, 8.74], "O82": [3.49, 1.66, 5.88], "O83": [9.09, 1.1, 10.24], "O84": [4.41, 2.93, 3.01], "O85": [7.55, 10.25, 10.46], "O86": [6.26, 4.59, 7.09], "O87": [11.2, 2.86, 4.73], "O88": [2.76, 9.1, 3.09], "O89": [10.27, 5.47, 3.82], "O90": [0.98, 7.61, 11.83], "Si91": [9.04, 5.86, 6.67], "Si92": [5.41, 2.85, 1.72], "Si93": [0.38, 3.47, 0.78], "Si94": [0.31, 11.45, 7.35], "Si95": [5.01, 0.74, 9.56], "Si96": [6.53, 7.95, 2.53], "Si97": [10.01, -0.03, 2.56], "Si98": [7.11, 10.66, 6.96], "Si99": [7.39, 3.51, 6.77], "Si100": [7.89, 0.19, 9.69], "Si101": [11.33, 7.54, 6.81], "Si102": [3.9, 6.44, 9.42], "Si103": [0.68, 2.85, 7.93], "Si104": [2.75, 7.46, 7.09], "Si105": [-0.1, 6.41, 11.7], "Si106": [10.93, 6.48, 2.76], "Si107": [3.11, 10.69, 3.06], "Si108": [4.08, 4.46, 3.64], "Si109": [2.93, 11.05, 11.85], "Si110": [10.71, 2.8, 3.18], "Cl111": [3.39, 9.03, 8.99]}}, "gap_in_hse06_ev": 6.17, "gap_in_r2scan_ev": 4.92, "levels": [{"charges": "+1/0", "above_valence_edge_in_hse06_ev": 1.89, "below_conduction_edge_in_hse06_ev": 4.27, "above_valence_edge_in_r2scan_ev": 1.07}, {"charges": "0/−1", "above_valence_edge_in_hse06_ev": 1.24, "below_conduction_edge_in_hse06_ev": 4.92, "above_valence_edge_in_r2scan_ev": 0.66}, {"charges": "+1/−1", "above_valence_edge_in_hse06_ev": 1.57, "below_conduction_edge_in_hse06_ev": 4.6, "above_valence_edge_in_r2scan_ev": 0.86}], "vertical_levels": [{"from_charge": "+1", "to_charge": "0", "above_valence_edge_in_hse06_ev": 5.78, "below_conduction_edge_in_hse06_ev": 0.39}, {"from_charge": "0", "to_charge": "+1", "above_valence_edge_in_hse06_ev": -0.49, "below_conduction_edge_in_hse06_ev": 6.65, "notes_on_hse06": ["Here it lies within the valence band."]}, {"from_charge": "0", "to_charge": "−1", "above_valence_edge_in_hse06_ev": 3.32, "below_conduction_edge_in_hse06_ev": 2.85}], "u_by_charge_in_hse06_ev": {"0": -0.65}, "states_in_hse06": [{"charge": "+1", "unpaired_electrons": 0, "carriers": "on or beside the defect", "lowest_of_the_charges_tried_at_fermi_levels": "below 1.57 eV", "formation_energy_in_hse06_ev": -0.15, "formation_energy_in_r2scan_ev": 0.26, "correction_included_in_hse06_ev": 0.23, "bonds_of_the_added_Cl": "O at 1.79, O at 2.04, La at 2.89 Å", "new_bonds_between_anions": ["O73–Cl111 at 1.79 Å"], "other_minima": [{"uncorrected_energy_over_this_in_hse06_ev": 0.09, "unpaired_electrons": 0}], "unpaired_electrons_tried_in_either_method": [0, 2], "starts": {"HSE06": 2, "r²SCAN": 25}, "largest_force_ev_per_angstrom": 0.036, "relaxed_positions_of_atoms_that_moved_over_0.15_angstrom": {"La2": [6.64, 0.76, 3.97], "La3": [3.38, 11.1, 6.23], "La5": [8.82, 8.55, 9.01], "La13": [2.27, 1.98, 3.5], "La16": [0.82, 8.9, 10.21], "La18": [0.55, 9.33, 4.21], "La20": [11.32, 0.38, 10.8], "O21": [4.13, 5.53, 2.29], "O23": [4.32, 2.11, 8.76], "O24": [2.78, 4.27, 4.31], "O27": [0.91, 4.87, 11.9], "O28": [10.85, 6.04, 10.36], "O29": [3.44, 9.68, 11.61], "O30": [4.42, 10.94, 9.04], "O31": [0.9, 10.48, 6.39], "O33": [5.62, 11.34, 6.41], "O34": [7.88, 0.09, 7.98], "O35": [0.29, 3.76, 2.54], "O43": [10.35, 9.38, 10.63], "O49": [8.63, 0.44, 2.71], "O50": [10.07, 10.87, 7.47], "O51": [1.56, 3.77, 7.16], "O52": [2.04, 11.24, 4.03], "O53": [1.74, 2.31, 0.88], "O54": [10.73, 5.87, 1.28], "O56": [3.22, 11.45, 1.75], "O57": [4.57, 10.83, 3.96], "O58": [7.99, 4.17, 11.18], "O59": [0.56, 1.36, 7.0], "O64": [10.34, -0.64, 1.04], "O65": [0.87, 6.86, 3.4], "O66": [4.95, 3.45, 0.22], "O67": [7.22, 9.18, 7.1], "O69": [11.15, 1.16, 2.82], "O71": [10.72, 2.65, 11.85], "O73": [0.6, 11.04, 8.95], "O77": [10.56, 8.32, 5.69], "O79": [3.61, 8.66, 6.5], "O82": [3.51, 1.75, 5.41], "O84": [4.46, 3.02, 2.87], "O85": [7.44, 10.26, 10.29], "O87": [11.08, 2.82, 4.83], "O88": [2.72, 9.08, 2.94], "O90": [1.05, 7.47, 11.98], "Si92": [5.52, 2.91, 1.61], "Si93": [0.5, 3.32, 0.94], "Si94": [0.0, 11.3, 7.4], "Si95": [4.87, 0.85, 9.57], "Si98": [7.03, 10.77, 6.88], "Si103": [0.68, 2.7, 7.98], "Si105": [0.0, 6.25, 11.81], "Si107": [3.24, 10.58, 3.11], "Si108": [4.21, 4.58, 3.55], "Si109": [2.83, 11.15, 11.93], "Cl111": [2.38, 10.98, 8.94]}}, {"charge": "0", "unpaired_electrons": 1, "carriers": "on or beside the defect", "formation_energy_in_hse06_ev": 1.74, "formation_energy_in_r2scan_ev": 1.33, "bonds_of_the_added_Cl": "La at 2.92, La at 3.01, La at 3.05 Å", "atoms_with_most_spin": [{"atom": "O78", "spin": 0.48, "from_the_added_atom_angstrom": 2.3, "bonds": "Si at 1.66, La at 2.50, La at 2.59 Å"}, {"atom": "Cl111", "spin": 0.39}], "other_minima": [{"uncorrected_energy_over_this_in_hse06_ev": 0.14, "unpaired_electrons": 1}], "unpaired_electrons_tried_in_either_method": [1], "starts": {"HSE06": 2, "r²SCAN": 24}, "largest_force_ev_per_angstrom": 0.013, "relaxed_positions_of_atoms_that_moved_over_0.15_angstrom": {"La1": [2.75, 7.21, 1.52], "La3": [3.6, 10.92, 7.05], "La4": [6.53, 5.7, 11.84], "La5": [8.91, 8.26, 9.16], "La6": [3.96, 3.62, 7.06], "La7": [2.99, 3.3, 10.73], "La9": [9.68, 1.54, 6.48], "La10": [5.53, 6.95, 5.74], "La13": [2.25, 1.48, 4.44], "La14": [5.7, 9.24, 11.13], "O21": [3.11, 5.33, 2.62], "O23": [4.49, 2.15, 8.94], "O24": [2.83, 3.88, 4.75], "O27": [0.41, 5.06, 11.78], "O28": [10.27, 6.24, 10.4], "O30": [4.72, 10.99, 9.13], "O31": [1.13, 11.04, 5.88], "O33": [5.8, 10.77, 6.34], "O34": [7.91, 0.15, 7.97], "O38": [7.14, 9.24, 1.6], "O39": [1.23, 7.43, 6.47], "O42": [8.11, 11.31, 5.62], "O44": [6.31, 8.26, 3.92], "O45": [10.16, 8.0, 2.95], "O47": [5.19, 7.56, 1.39], "O49": [8.49, 0.35, 2.73], "O50": [10.5, 11.18, 7.41], "O51": [1.51, 4.1, 7.25], "O52": [1.65, 11.28, 3.1], "O54": [10.4, 6.08, 1.29], "O56": [3.74, 10.81, 1.54], "O57": [3.99, 11.28, 4.16], "O59": [0.93, 1.63, 6.88], "O67": [7.9, 9.22, 7.1], "O71": [10.45, 2.73, 11.86], "O72": [5.22, 5.18, 4.24], "O75": [2.84, 6.04, 11.2], "O78": [4.91, 7.02, 10.3], "O79": [3.62, 8.57, 6.55], "O80": [7.64, 7.69, 11.08], "O82": [3.77, 1.5, 6.03], "O85": [7.66, 10.28, 10.32], "O86": [6.15, 4.59, 6.79], "O88": [2.8, 8.98, 3.2], "O90": [0.62, 7.71, 11.91], "Si94": [0.42, 11.54, 7.28], "Si95": [5.02, 0.84, 9.68], "Si96": [6.48, 7.93, 2.33], "Si98": [7.29, 10.7, 6.91], "Si102": [3.52, 6.3, 9.79], "Si105": [-0.41, 6.48, 11.75], "Si108": [3.92, 4.44, 3.64], "Cl111": [5.96, 7.86, 8.47]}}, {"charge": "−1", "unpaired_electrons": 0, "lowest_of_the_charges_tried_at_fermi_levels": "above 1.57 eV", "formation_energy_in_hse06_ev": 2.99, "formation_energy_in_r2scan_ev": 1.99, "correction_included_in_hse06_ev": -0.03, "bonds_of_the_added_Cl": "La at 2.79, La at 2.84, La at 2.98 Å", "unpaired_electrons_tried_in_either_method": [0], "starts": {"HSE06": 1, "r²SCAN": 16}, "largest_force_ev_per_angstrom": 0.031, "relaxed_positions_of_atoms_that_moved_over_0.15_angstrom": {"La1": [2.95, 7.25, 1.31], "La5": [8.83, 8.31, 9.16], "La10": [5.56, 6.92, 5.92], "La14": [5.52, 9.11, 10.85], "O21": [3.63, 5.49, 2.46], "O27": [-0.09, 4.99, 11.52], "O28": [10.1, 6.57, 10.49], "O29": [3.15, 9.53, 11.29], "O32": [3.98, 4.88, 9.13], "O33": [5.79, 10.92, 6.38], "O34": [7.95, 0.15, 7.96], "O35": [0.09, 3.94, 2.32], "O39": [1.25, 7.51, 6.59], "O41": [8.71, 6.0, 8.17], "O42": [8.12, 11.31, 5.61], "O43": [10.43, 9.64, 10.6], "O44": [6.19, 8.12, 4.1], "O45": [10.26, 8.02, 2.98], "O47": [5.32, 8.06, 1.45], "O50": [10.45, 11.13, 7.52], "O53": [1.37, 2.53, 0.45], "O54": [10.42, 6.14, 1.35], "O57": [4.22, 10.98, 4.15], "O64": [10.31, -0.58, 1.06], "O67": [7.81, 9.22, 7.08], "O71": [10.36, 2.56, 11.91], "O72": [5.24, 4.98, 4.5], "O75": [2.4, 5.54, 11.04], "O78": [4.45, 6.95, 10.91], "O80": [7.53, 7.77, 11.23], "O81": [2.64, 7.22, 8.87], "O82": [3.61, 1.58, 5.85], "O85": [7.55, 10.25, 10.27], "O86": [6.23, 4.58, 6.94], "O90": [0.68, 7.64, 11.89], "Si93": [0.13, 3.48, 0.74], "Si98": [7.28, 10.71, 6.89], "Si102": [3.39, 6.14, 9.95], "Si104": [2.78, 7.34, 7.23], "Si105": [-0.5, 6.55, 11.74], "Cl111": [6.04, 7.43, 8.62]}}]}